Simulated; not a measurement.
{"film": "amorphous In–Zn oxide (In:Zn = 5:1)", "defect": "one H in an oxygen vacancy", "method": "Plane-wave PAW DFT in VASP 6.6.1, with the potentials In_d, Ga_d_GW, Zn, O and H, at 450 eV, in a periodic amorphous cell of about 72 metal atoms, made self-consistent at the one k-point (¼, ¼, ¼). Each run begins with a rough one in PBEsol, which in a charged cell gives a BRMIX warning, as it starts from neutral atoms. Every run is a single point at a structure that r²SCAN relaxed in our DFT code, in a cell that a learned potential had quenched. A defect's structure is a minimum from a search about one site. It needn't be the lowest there, nor its charge the stable one. The cell has one defect for about 100 O, and a uniform background cancels any charge. Its O are matched to the perfect film's by the least movement, which also names any vacant site, and a distance from the defect is from the nearest of that site and its H. r²SCAN and LAK are meta-GGAs, and HSE06 is a screened hybrid. A shift is a core electron's binding energy, as XPS sees it, less its element's mean in the perfect cell. An initial-state shift has no hole, and is that of the depth of r²SCAN's 1s level, for the metals too. A shift with the hole comes from the cost in total energy of taking an electron from one atom's O 1s, In 3d, Ga 2p or Zn 2p shell and out of the cell, while the valence electrons relax, without spin, and the atoms and the other core electrons are held. That cost less the 1s level's depth is set against its mean over eight O, or two atoms of that metal, drawn at random from the perfect cell, and the difference is added to the initial-state shift. A defect's cell is aligned with the perfect one on the levels of the half of the atoms that lie furthest from the defect. The atoms described are any hydroxyl's O, the nearest metal to any H on metal and, where electrons are trapped, the nearby metal or pair of metals whose spheres gain most s electrons in r²SCAN. Beside an H, those must also match the metals that hold the electrons in our DFT code. If that leaves no O or no metal, the most changed one is added, which is that within 4 Å whose 1s level the defect moves most, up or down. In, Ga and Zn count as bonded to O within 2.65, 2.35 and 2.5 Å, and to H within 2.45, 2.2 and 2.25, and H to O within 1.3.", "film's_making": "The film is modelled by 7 cubic, periodic and stoichiometric cells of 174 atoms, with no surface and no hydrogen of their own. A learned potential cooled each from a melt, at 30 K/ps from 1,900 to 700 K, at no pressure. Most compositions were cooled more slowly, but those like this one then tend to crystallise. 1 more of this film's cells was dropped for beginning to crystallise. r²SCAN relaxed the cells to zero pressure, though a cube keeps a shear stress of about 1 GPa, and aged them: it put a vacancy (neutral, and +2) or a proton at each O, or a hydride beside each metal atom, relaxed, undid that and relaxed again, and kept any form that was over 0.04 eV lower with no O–O or metal–metal bond. A wider search can still find lower ones. A sputtered or ALD film isn't made so, and its structure may differ.", "known_errors": "An initial-state shift can have the wrong sign beside a defect: in our first 450 or so defects, r²SCAN's hole added 0.4 to 1.0 eV at a hydroxyl, and took 0.3 to 1.0 eV from a metal with trapped electrons, 0.2 ± 0.1 from a hydride's metal and 0.1 ± 0.2 from an O beside a vacancy. Beside a charged defect that was alone, with no free carriers, the shifts would be roughly 0.2 eV higher for each positive charge and lower for each negative one, which can be 100% of them, and that isn't added. The few drawn atoms leave the zero of the shifts with a hole unsure by about 0.04 eV, or 8% of a shift of 0.5 eV. In five defects' cells, a cutoff of 600 eV or four k-points moved r²SCAN's shifts by at most 0.01 eV, or 2% of their mean size. Between gases, such shifts were within about 5% of those of PySCF with all electrons, though each metal had only two or three gases. No larger cell was tried, and no second code has repeated a film.", "lab_check": "Against hydroxyls' measured O 1s shifts in eight crystalline hydroxides and oxyhydroxides, r²SCAN's were 14% (0.16 eV) off on average, mostly too small, which passes our bar of 25%. LAK's and HSE06's were 12% off. In amorphous InGaZnO₄, ZnGa₂O₄ and ZnAl₂O₄, seven separations of O 1s from a metal's line, less the same in that metal's own oxide, were 92% (0.23 eV) off in r²SCAN, which misses that bar, though the sources themselves scatter by 0.1 to 0.3 eV. The shifts of metal–metal bonds in GaSe and InSe had the right sign and were 33% too small, but are too few for a test. No shift at a vacancy or a hydride was checked.", "series": "XPS shifts: single H atoms in oxygen vacancies in amorphous In–Zn oxide (In:Zn = 5:1)", "cell": {"name": "cell 7, site 89", "atoms_with_no_defect": "In60 Zn12 O102", "side_Å": 13.26, "film's_density_g/cm³": 6.63}, "charge": "−1", "hydrogen_is": "H on metal", "metals_about_the_vacant_site_in_the_perfect_film": "In4", "atoms_within_4_Å_of_the_defect_or_described_below,_by_their_numbers_in_this_cell,_xyz_in_Å": "the vacant site: -0.27 1.02 0.40; H 173: 0.00 0.00 0.00; In 4: 1.33 1.55 0.75; In 18: -1.08 -0.15 -1.48; O 127: -2.10 1.67 -0.80; In 30: -0.95 1.31 2.64; In 55: 1.37 -2.01 0.48; O 83: -0.34 -2.54 -0.55; O 144: 2.33 -0.34 1.38; O 148: 1.81 1.65 -1.26; In 17: -1.64 3.51 0.39; O 143: 0.61 -0.57 -2.73; O 120: 0.01 -1.90 2.17; O 153: -2.45 -0.08 1.98; In 8: -1.76 -2.17 1.06; O 87: -2.75 -1.13 -0.45; O 110: 0.45 4.00 0.52; O 157: -2.11 3.00 2.30; Zn 63: -3.60 0.53 0.28; O 138: 2.65 -1.94 -1.24; In 53: 2.80 0.01 -2.24; Zn 70: 0.92 2.40 -2.78; In 29: 1.26 -0.93 3.44; O 103: 3.40 2.14 0.84; Zn 66: 1.38 -2.40 -2.78; O 93: -2.16 -0.78 -3.26", "about_this_form": ["Its H is bonded as at charge +1, and metals nearby trap the two further electrons. Except in Ga-rich films with no In, such forms nearly always lie over their site's form at +1 in HSE06, even with the Fermi level at the conduction edge."], "atoms": [{"line": "O 1s of atom 83", "is": "the most changed O within 4 Å", "neighbours_(and_how_many_O_each_metal_has)": "In at 2.07 Å (5 O), In at 2.15 Å (6 O), In at 2.18 Å (6 O)", "from_the_defect_Å": 2.62, "in_the_perfect_film": "In at 2.12 Å (5 O), In at 2.18 Å (6 O), In at 2.30 Å (6 O), In at 2.38 Å (6 O)", "moved_from_there_Å": 0.33, "initial-state_shift_in_r²SCAN_eV": -0.46, "of_which_the_change_from_the_perfect_film_eV": -0.48, "shift_with_the_hole_eV": {"r²SCAN": -0.51, "LAK": -0.52, "HSE06": -0.54}}, {"line": "In 3d of atom 18", "is": "the nearest metal to an H on metal", "neighbours": "O at 2.15, 2.18, 2.19 and 2.19 Å; H at 1.84 Å; nearest metal Zn at 2.86 Å", "from_the_defect_Å": 1.84, "in_the_perfect_film": "O at 2.11, 2.13, 2.15, 2.25, 2.29 and 2.38 Å; nearest metal Zn at 2.91 Å", "moved_from_there_Å": 0.15, "initial-state_shift_in_r²SCAN_eV": 0.05, "of_which_the_change_from_the_perfect_film_eV": 0.04, "shift_with_the_hole_eV": {"r²SCAN": -0.19, "LAK": -0.18, "HSE06": -0.23}}, {"line": "In 3d of atom 30", "is": "a metal with a share of the trapped electrons", "neighbours": "O at 2.08, 2.08 and 2.15 Å; nearest metal In at 2.97 Å", "from_the_defect_Å": 2.36, "in_the_perfect_film": "O at 2.10, 2.12, 2.15, 2.17, 2.21 and 2.47 Å; nearest metal In at 3.08 Å", "moved_from_there_Å": 0.44, "s_electrons_gained_in_r²SCAN": 0.13, "initial-state_shift_in_r²SCAN_eV": 0.31, "of_which_the_change_from_the_perfect_film_eV": 0.46, "shift_with_the_hole_eV": {"r²SCAN": -0.28, "LAK": -0.31, "HSE06": -0.29}}, {"line": "In 3d of atom 4", "is": "a metal with a share of the trapped electrons", "neighbours": "O at 2.07, 2.15, 2.23 and 2.62 Å; H at 2.18 Å; nearest metal In at 2.97 Å", "from_the_defect_Å": 1.72, "in_the_perfect_film": "O at 2.08, 2.08, 2.12, 2.14, 2.35 and 2.58 Å; nearest metal In at 3.17 Å", "moved_from_there_Å": 0.47, "s_electrons_gained_in_r²SCAN": 0.09, "initial-state_shift_in_r²SCAN_eV": 0.38, "of_which_the_change_from_the_perfect_film_eV": 0.55, "shift_with_the_hole_eV": {"r²SCAN": -0.22, "LAK": -0.25, "HSE06": -0.23}}], "other_atoms_within_4_Å": {"columns": "the atom (and its neighbours), its distance from the defect in Å, its initial-state shift in r²SCAN, and the change in that from the perfect film, in eV", "rows": ["O 127 (In3Zn) 2.29 -0.20 0.24", "In 55 (5 O) 2.48 -0.33 -0.15", "O 144 (In4, was In3) 2.73 0.06 0.41", "O 148 (In2Zn, was In2Zn2) 2.73 -0.52 -0.22", "In 17 (5 O) 2.85 0.24 -0.04", "O 143 (In2Zn2) 2.86 -0.40 -0.28", "O 120 (In3, was In4) 2.88 -0.03 -0.38", "O 153 (In3Zn) 2.91 -0.12 -0.01", "In 8 (6 O) 2.99 0.04 -0.17", "O 87 (In3Zn) 3.01 0.10 0.14", "O 110 (In4) 3.07 0.55 0.04", "O 157 (In2Zn) 3.31 -0.21 -0.08", "Zn 63 (5 O) 3.37 -0.44 0.14", "O 138 (In3Zn) 3.51 0.03 0.20", "In 53 (6 O) 3.59 -0.15 -0.02", "Zn 70 (4 O) 3.67 -0.06 -0.13", "In 29 (5 O) 3.78 0.12 -0.03", "O 103 (In3Zn) 3.86 -0.06 0.09", "Zn 66 (4 O) 3.92 0.22 0.04", "O 93 (In3Zn) 3.99 -0.15 -0.09"]}, "initial-state_shifts_in_r²SCAN_of_the_cell's_101_O": {"mean_change_from_the_perfect_film_of_the_13_within_4_Å_eV": -0.03, "greatest_eV": {"here": 0.63, "at_the_same_sites_in_the_perfect_film": 0.73}, "number_over_+0.8_eV": {"here": 0, "at_the_same_sites_in_the_perfect_film": 0}}, "rough_addition_to_the_shifts_beside_the_defect_if_it_were_alone,_with_no_background_or_free_carriers,_as_a_point_charge_in_the_film's_calculated_static_permittivity_eV": -0.16, "mean_seconds_for_one_hole_on_16_vCPUs,_with_the_last_two_starting_from_r²SCAN's_orbitals": {"the start in PBEsol": 269, "r²SCAN": 422, "LAK": 590, "HSE06": 2503}, "run_times": ["r²SCAN ground state, with core levels and field gradients, in VASP, 2 runs (174 atoms): 468 to 663 s each on 16 vCPUs (AMD EPYC, Intel Xeon).", "single points with a core hole in r²SCAN, then LAK, then HSE06, in VASP, 4 runs (174 atoms): 3,062 to 4,207 s each on 16 vCPUs (AMD EPYC, Intel Xeon).", "LAK ground state, with core levels and field gradients, in VASP (174 atoms): 535 s on 16 vCPUs (AMD EPYC).", "HSE06 ground state, with core levels and field gradients, in VASP (174 atoms): 2,342 s on 16 vCPUs (Intel Xeon)."]}